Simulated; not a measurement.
{"material": "amorphous SiO₂/largely crystalline HfO₂ with an oxide layer of 50% Lu and 50% Pa", "family": "dipole layers between amorphous silica and largely crystalline hafnia", "design": {"dopant": "Lu", "codopant": "Pa", "share": 50}, "added_cations_1e14_per_cm2": {"Lu": 3.63, "Pa": 3.63}, "method": "Learned potentials made this structure. NEP89 quenched the two films, and PET-MAD relaxed them, and then, with every mass set to 25 u, melted the middle of the stack at 5000 K, held it at 3200 K for 4.5 ps, cooled it to 1400 K in 9 ps and then to 100 K, and relaxed it. r²SCAN at 500 eV (PAW, Γ point, dipole correction) then relaxed it for up to 12 steps, towards 0.12 eV/Å. Atoms tagged 0 stayed where the potentials put them, and those tagged 2 moved as one body. The undoped stacks' and crystalline oxides' values were calculated beforehand in the DFT code, with the same PAW files. A threshold shift is the vacuum step of a blank, which is the same stack with a layer of HfO₂, less this stack's.", "check_against_measurements": "This method missed its check: for six elements, differences between mean shifts were 0.32 V off, where 0.25 was allowed and predicting no change gives 0.44. That supports a large change's direction, and not its size. The other quantities are unchecked. No measured shift was compared for Lu. No measured shift was compared for Pa.", "limits": "There is no silicon channel, gate metal or fixed charge, and the layer was put at the interface by hand. The potentials have no explicit long-range electrostatics. PET-MAD's energies favour large dipoles more than r²SCAN's do, so it probably exaggerates differences between layers. The slab's free faces can set its gap. The melt's height is fixed by an assumed volume for each oxide, which the added thickness mostly repeats.", "note": "This is one small glass. Its step scatters from glass to glass by 0.6 to 1.2 V, depending on the layer, so only the mean of many is a prediction. A state's shares are as the DFT code divides it among the atoms, and another division would give other shares.", "zero_of_the_shifts": "The blank only adds HfO₂ to HfO₂, which should shift nothing, yet its vacuum step lies 0.26 ± 0.05 V from that of the stack with no layer, for an unknown cause. So the zero of these shifts is unsure by about that much, and those from the blank were mostly more negative than the measured ones.", "threshold_shift_of_all_cells_V": {"mean": 0.011, "standard_error": 0.061, "cells": 128, "mean_from_the_stack_with_no_layer": 0.276}, "r2SCAN": {"vacuum_step_hafnia_less_silica_eV": -2.011, "slab_gap_eV": 2.545, "highest_filled_state_shares": {"O": 0.9, "Si": 0.02, "Hf": 0.0, "Pa": 0.01, "Lu": 0.07}, "lowest_empty_state_shares": {"O": 0.15, "Si": 0.0, "Hf": 0.02, "Pa": 0.83, "Lu": 0.0}, "threshold_shift_V": 0.642, "largest_force_left_eV_per_angstrom": 0.21, "dopants": {"Lu": {"effective_coordination_number": 5.08, "oxygen_bond_angstrom": 2.201, "share_of_its_oxygens_on_Si": 0.71, "share_of_its_oxygens_on_Hf": 0.25}, "Pa": {"effective_coordination_number": 5.0, "oxygen_bond_angstrom": 2.16, "share_of_its_oxygens_on_Si": 0.32, "share_of_its_oxygens_on_Hf": 0.64}}, "Si_O_Si_bridges": 41, "oxygens_on_one_Si": 16, "O_O_bonds": 0}, "structure_from_the_learned_potentials": {"cell_angstrom": [10.5, 10.5, 30.0], "elements": "O O Si O O O O Si Si O O Si O O O Si O O Si Si Si O O Si O O O Si O O Si Si O O O O O Si Si O O O Si Si O O Si O O Si O O O O O O O O O Si O Si Si O O O O Si Si O O Si Hf O O O Hf Hf O O O Hf O Hf O Hf Hf O O Hf Hf O O O O Hf O O O O Hf Hf O Hf Hf O O O O O O O O O Hf Hf Hf Hf O O O O O Hf O O Hf O O O O Hf O O O Hf Hf O O O Hf O O O Pa Lu O Pa O O O O Lu O O O O Lu O O Pa O O Lu O Pa O O", "tags": "100010111010110001101101111100110011101101010001000101011110010100001000112212121111212222222122211212122112112211121222122111111112122211221221111111111111111111111111", "positions_angstrom": [[9.792, 0.841, 11.959], [0.514, 7.755, 8.286], [7.578, 5.099, 6.324], [5.448, 2.96, 7.679], [7.645, 10.282, 13.286], [6.96, 9.418, 6.107], [5.771, 10.072, 10.967], [4.339, 4.419, 17.317], [2.63, 0.486, 9.783], [1.35, 4.02, 5.74], [1.077, 9.545, 14.323], [0.034, 3.964, 6.724], [1.14, 0.907, 10.318], [5.742, 3.687, 17.733], [3.249, 5.728, 5.97], [6.077, 6.374, 8.578], [7.47, 6.648, 5.751], [9.978, 6.481, 10.121], [9.882, 0.122, 10.411], [3.808, 7.034, 6.734], [1.581, 3.841, 13.239], [4.417, 5.867, 16.629], [5.039, 7.69, 5.906], [6.523, 2.549, 11.946], [1.304, 7.126, 11.867], [6.908, 1.934, 10.491], [7.819, 2.405, 12.906], [5.047, 5.005, 10.937], [6.71, 7.757, 8.011], [0.316, 5.029, 7.916], [6.878, 0.352, 10.045], [1.212, 8.884, 15.743], [4.504, 6.445, 8.108], [2.979, 3.756, 7.811], [8.216, 10.024, 10.505], [3.292, 10.479, 11.205], [5.978, 4.095, 11.929], [4.164, 3.02, 8.636], [10.297, 7.601, 11.313], [0.602, 4.504, 14.307], [4.05, 3.232, 5.488], [2.008, 5.987, 9.626], [5.555, 2.891, 6.072], [8.652, 1.001, 13.177], [9.461, 0.794, 8.918], [3.743, 1.508, 9.044], [9.966, 0.881, 7.389], [3.521, 0.412, 13.549], [0.534, 10.145, 7.076], [2.902, 4.169, 6.22], [2.411, 9.718, 8.816], [6.037, 6.094, 10.18], [6.595, 4.036, 5.56], [5.747, 3.616, 14.897], [0.008, 2.388, 7.112], [5.144, 0.969, 15.651], [1.538, 4.485, 11.74], [5.055, 9.061, 13.049], [3.812, 5.871, 11.562], [0.559, 6.25, 8.927], [9.084, 4.483, 6.159], [4.612, 10.468, 12.287], [1.488, 8.949, 7.73], [4.442, 3.909, 9.932], [8.576, 0.774, 6.579], [6.12, 1.372, 5.897], [6.996, 5.216, 7.86], [7.029, 0.372, 6.833], [2.181, 5.886, 11.245], [2.605, 8.134, 6.844], [6.599, 0.377, 8.458], [6.583, 7.89, 6.387], [9.243, 7.383, 16.904], [5.558, 0.481, 18.472], [6.472, 5.568, 24.504], [1.553, 0.32, 22.698], [4.426, 3.932, 20.489], [2.664, 9.067, 22.98], [0.695, 3.453, 19.568], [9.33, 3.818, 22.5], [8.41, 2.022, 20.724], [6.785, 9.15, 18.321], [0.051, 5.669, 20.541], [4.294, 0.505, 20.333], [4.03, 2.07, 24.469], [1.518, 5.539, 19.202], [0.078, 0.316, 24.086], [4.083, 0.32, 22.504], [9.279, 2.069, 24.46], [2.667, 2.07, 22.989], [7.914, 5.567, 22.977], [9.277, 5.572, 24.456], [6.474, 9.063, 24.505], [3.122, 2.069, 20.824], [1.221, 2.068, 24.512], [5.329, 0.314, 24.089], [4.081, 3.817, 22.505], [5.415, 8.773, 19.829], [3.053, 0.315, 18.728], [6.8, 3.815, 22.698], [4.244, 7.26, 20.406], [5.327, 7.315, 24.083], [2.74, 7.258, 18.993], [5.328, 3.816, 24.09], [7.916, 2.067, 22.982], [3.064, 7.101, 14.442], [5.623, 2.267, 20.28], [1.55, 3.818, 22.699], [8.123, 5.567, 20.886], [2.965, 9.205, 20.821], [9.328, 7.316, 22.493], [6.8, 0.316, 22.695], [3.421, 4.248, 18.732], [2.851, 5.478, 20.899], [4.117, 10.451, 16.938], [0.075, 3.818, 24.088], [9.202, 7.251, 20.321], [2.664, 5.569, 22.983], [1.22, 5.57, 24.506], [9.332, 0.321, 22.498], [1.192, 4.776, 17.395], [4.078, 7.315, 22.499], [6.473, 2.064, 24.509], [7.074, 2.092, 18.783], [8.111, 9.069, 20.868], [8.161, 9.124, 16.571], [9.358, 0.132, 20.422], [8.338, 5.824, 16.327], [10.33, 1.986, 17.058], [3.092, 4.252, 13.834], [3.293, 3.577, 16.389], [0.075, 7.317, 24.08], [6.572, 7.181, 14.044], [1.547, 7.318, 22.688], [4.03, 9.065, 24.455], [7.914, 9.066, 22.975], [9.077, 0.523, 16.412], [0.096, 8.881, 20.54], [6.798, 7.317, 22.687], [1.222, 9.064, 24.505], [9.331, 3.972, 20.346], [9.279, 9.068, 24.45], [4.028, 5.57, 24.46], [0.574, 7.355, 15.831], [1.512, 9.154, 18.979], [1.503, 0.27, 12.693], [8.262, 3.697, 18.69], [4.127, 2.401, 14.524], [1.644, 2.245, 13.238], [0.07, 7.186, 18.566], [5.368, 5.65, 20.268], [9.439, 1.097, 14.58], [7.358, 3.975, 16.247], [8.014, 7.561, 18.666], [2.671, 8.957, 16.548], [5.296, 1.586, 12.481], [7.627, 1.872, 16.782], [1.935, 5.528, 15.509], [0.242, 9.618, 16.931], [2.537, 1.215, 16.379], [4.877, 7.57, 14.882], [0.11, 9.154, 10.745], [5.42, 8.81, 16.858], [7.169, 8.578, 12.333], [9.059, 7.656, 12.281], [1.583, 2.429, 17.84], [8.174, 0.243, 18.733], [0.501, 0.545, 19.313]]}, "structure_after_r2SCAN": {"cell_angstrom": [10.5, 10.5, 30.0], "elements": "O O Si O O O O Si Si O O Si O O O Si O O Si Si Si O O Si O O O Si O O Si Si O O O O O Si Si O O O Si Si O O Si O O Si O O O O O O O O O Si O Si Si O O O O Si Si O O Si Hf O O O Hf Hf O O O Hf O Hf O Hf Hf O O Hf Hf O O O O Hf O O O O Hf Hf O Hf Hf O O O O O O O O O Hf Hf Hf Hf O O O O O Hf O O Hf O O O O Hf O O O Hf Hf O O O Hf O O O Pa Lu O Pa O O O O Lu O O O O Lu O O Pa O O Lu O Pa O O", "tags": "100010111010110001101101111100110011101101010001000101011110010100001000112212121111212222222122211212122112112211121222122111111112122211221221111111111111111111111111", "positions_angstrom": [[9.853, 0.953, 11.919], [0.514, 7.755, 8.286], [7.578, 5.099, 6.324], [5.448, 2.96, 7.679], [7.75, 10.469, 13.31], [6.96, 9.418, 6.107], [5.803, 10.216, 11.019], [4.473, 4.831, 17.263], [2.659, 0.484, 9.778], [1.35, 4.02, 5.74], [1.117, 9.842, 14.272], [0.034, 3.964, 6.724], [1.177, 0.942, 10.301], [5.682, 3.859, 17.779], [3.249, 5.728, 5.97], [6.077, 6.374, 8.578], [7.47, 6.648, 5.751], [10.017, 6.487, 10.154], [9.912, 0.168, 10.404], [3.808, 7.034, 6.734], [1.503, 4.064, 13.143], [5.244, 6.134, 16.685], [5.039, 7.69, 5.906], [6.572, 2.676, 11.888], [1.364, 7.208, 11.832], [6.91, 2.047, 10.425], [7.906, 2.577, 12.785], [5.05, 5.058, 10.9], [6.71, 7.757, 8.011], [0.316, 5.029, 7.916], [6.892, 0.452, 10.041], [1.25, 9.286, 15.723], [4.504, 6.445, 8.108], [2.979, 3.756, 7.811], [8.221, 10.124, 10.549], [3.341, 10.561, 11.224], [5.985, 4.2, 11.918], [4.164, 3.02, 8.636], [10.338, 7.665, 11.29], [0.453, 4.808, 14.087], [4.05, 3.232, 5.488], [2.05, 6.064, 9.551], [5.555, 2.891, 6.072], [8.731, 1.2, 13.13], [9.461, 0.794, 8.918], [3.743, 1.508, 9.044], [9.966, 0.881, 7.389], [3.566, 0.683, 13.552], [0.534, 10.145, 7.076], [2.902, 4.169, 6.22], [2.411, 9.718, 8.816], [6.06, 6.127, 10.171], [6.595, 4.036, 5.56], [5.744, 3.975, 14.83], [0.008, 2.388, 7.112], [5.235, 1.428, 15.58], [1.533, 4.567, 11.596], [5.121, 9.262, 13.147], [3.827, 5.947, 11.498], [0.559, 6.25, 8.927], [9.084, 4.483, 6.159], [4.655, 10.655, 12.344], [1.488, 8.949, 7.73], [4.455, 3.924, 9.928], [8.576, 0.774, 6.579], [6.12, 1.372, 5.897], [6.996, 5.216, 7.86], [7.029, 0.372, 6.833], [2.214, 5.972, 11.159], [2.605, 8.134, 6.844], [6.599, 0.377, 8.458], [6.583, 7.89, 6.387], [9.302, 7.923, 16.848], [5.629, 0.941, 18.395], [6.542, 6.083, 24.393], [1.623, 0.835, 22.587], [4.496, 4.387, 20.379], [2.734, 9.582, 22.868], [0.734, 3.949, 19.486], [9.4, 4.333, 22.388], [8.489, 2.533, 20.622], [6.849, 9.635, 18.247], [0.117, 6.174, 20.446], [4.362, 0.99, 20.231], [4.1, 2.585, 24.357], [1.568, 6.054, 19.094], [0.148, 0.832, 23.974], [4.153, 0.836, 22.393], [9.349, 2.584, 24.348], [2.737, 2.585, 22.877], [7.984, 6.082, 22.865], [9.347, 6.088, 24.344], [6.544, 9.578, 24.393], [3.167, 2.577, 20.679], [1.291, 2.583, 24.401], [5.399, 0.829, 23.978], [4.151, 4.332, 22.393], [5.481, 9.249, 19.774], [3.113, 0.796, 18.637], [6.87, 4.33, 22.586], [4.312, 7.728, 20.302], [5.397, 7.83, 23.971], [2.825, 7.739, 18.877], [5.398, 4.331, 23.978], [7.986, 2.582, 22.87], [3.242, 7.309, 14.834], [5.693, 2.697, 20.273], [1.62, 4.333, 22.587], [8.191, 6.1, 20.785], [3.015, 9.692, 20.705], [9.398, 7.832, 22.382], [6.87, 0.831, 22.583], [3.465, 4.782, 18.625], [2.907, 5.974, 20.791], [4.202, 10.923, 16.859], [0.145, 4.333, 23.976], [9.29, 7.773, 20.231], [2.734, 6.084, 22.871], [1.29, 6.085, 24.395], [9.402, 0.836, 22.386], [1.188, 5.185, 17.325], [4.148, 7.83, 22.387], [6.543, 2.579, 24.397], [7.129, 2.57, 18.715], [8.183, 9.597, 20.761], [8.152, 9.629, 16.514], [9.445, 0.655, 20.311], [8.501, 6.314, 16.296], [10.503, 2.391, 16.959], [2.971, 4.558, 13.76], [3.356, 4.262, 16.248], [0.145, 7.832, 23.968], [6.762, 7.41, 14.064], [1.617, 7.833, 22.576], [4.1, 9.58, 24.343], [7.984, 9.581, 22.863], [9.111, 1.028, 16.372], [0.168, 9.416, 20.434], [6.868, 7.832, 22.576], [1.292, 9.579, 24.393], [9.369, 4.492, 20.242], [9.349, 9.583, 24.338], [4.099, 6.085, 24.348], [0.647, 7.75, 15.81], [1.588, 9.637, 18.879], [1.582, 0.54, 12.648], [8.231, 4.248, 18.635], [4.127, 2.785, 14.467], [1.652, 2.485, 13.28], [0.184, 7.712, 18.506], [5.423, 6.112, 20.16], [9.511, 1.412, 14.52], [7.263, 4.588, 16.258], [8.1, 8.061, 18.591], [2.652, 9.5, 16.585], [5.359, 1.753, 12.498], [7.743, 2.455, 16.712], [1.741, 5.844, 15.345], [0.222, 10.004, 16.868], [2.742, 1.84, 16.307], [5.111, 7.818, 14.956], [0.107, 9.189, 10.664], [5.434, 9.248, 16.828], [7.267, 8.772, 12.32], [9.125, 7.769, 12.29], [1.678, 2.928, 17.829], [8.253, 0.744, 18.63], [0.585, 1.054, 19.189]]}, "run_times": ["melt and quench of 2 cells with the learned potential PET-MAD, 64 runs (168 atoms): 2,762 to 5,632 s each on 4 vCPUs (AMD EPYC, Intel Xeon).", "r²SCAN relaxation, 128 runs (168 atoms): 359 to 2,607 s each on 16 vCPUs (AMD EPYC, Intel Xeon).", "HSE06 single point, 4 runs (168 atoms): 468 to 1,078 s each on 16 vCPUs (AMD EPYC, Intel Xeon)."]}